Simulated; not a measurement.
{"formula": "Cs3RbCl4", "space_group": "Cmmm", "property": "refractive index and optical absorption", "method": {"name": "r²SCAN+rVV10 by independent particles, moved to HSE06's gap, without excitons, local fields, phonons or spin–orbit coupling", "program": "dft", "known_error": "In our tests on 54 crystals with direct gaps over 1.2 eV, it missed the refractive index measured below the gap by 3% on average, while Abbe numbers were about a quarter too high, and absorption near the edge was often only half the measured."}, "notes": ["The onsets rest on HSE06's gap, which is too narrow in such halides, and leave out excitons, which lower a real edge and so take back part of that error. In our tests on five, that gap lay from 1.5 eV under the measured edge of absorption to 0.3 above it.", "The remaining notes are on the crystal's structure and ground state.", "The gap of a halide in r²SCAN+rVV10 is typically 25 to 35% too narrow, by our tests."], "caution": "Some of these results are doubtful; see the notes after them.", "values": {"refractive_index_at_long_wavelengths": 1.57, "electronic_permittivity": 2.46, "refractive_index_at_589_nm": 1.59, "birefringence_at_long_wavelengths": 0.0, "birefringence_at_589_nm": 0.0, "abbe_number": 49, "onset_of_direct_absorption_at_1_per_μm_eV": 6.29, "onset_above_band_gap_eV": 0.1, "onset_of_direct_absorption_at_10_per_μm_eV": 6.81, "direct_absorption_at_589_nm_per_μm": 0, "efficiency_of_an_ideal_solar_cell_0.5_μm_thick_by_direct_absorption_percent": 0.0}, "structure": {"cell": {"a": 9.681, "b": 13.668, "c": 4.825}, "sites": [["Cs", "2a", 0, 0, 0], ["Cs", "4f", 0.25, 0.25, 0.5], ["Rb", "2b", 0.5, 0, 0], ["Cl", "4h", 0.2608, 0, 0.5], ["Cl", "4i", 0, 0.2558, 0]], "relaxed_in": "r²SCAN+rVV10", "starting_structure": "a calculated one from the Alexandria database"}, "ground_state": {"method": "r²SCAN+rVV10", "program": "dft", "energy_above_hull_meV_per_atom": 36, "magnetic_order": "none"}, "notes_on_the_results": {"notes": ["Every transition is moved up by 0.83 eV, which makes the least direct gap 6.24 eV, as in HSE06. The band gap in HSE06 is 6.19 eV, and without phonons nothing is absorbed between the two.", "The transition across r²SCAN+rVV10's least direct gap, at Γ, is allowed: its Kane energy 2|p|²/m is 2.83 eV, as a mean over polarisations (2.3 along a, 3.6 along b and 2.6 along c). That is summed over the 3 transitions within about 0.03 eV of the lowest. Another strong transition lies only 0.11 eV higher, and isn't counted.", "The polarisations' onsets lie close together: their spread, from where one reaches 1 per μm to where all do, is 0.03 eV.", "Up to 13 eV, the mean ε₂, smoothed by 0.1 eV, has peaks of 2.5 at 8.9 eV, 3.7 at 10.2 eV and 2.7 at 11.3 eV.", "Spin–orbit coupling, which is left out, narrows the band gap by 0.06 eV, and may move the onsets by as much."]}, "run_times": {"this_property": ["HSE06 single point with band energies (8 atoms, 16 k-points, bands at 1 k-point): 9 s on 16 vCPUs (AMD EPYC).", "r²SCAN+rVV10 single point with independent-particle optics (8 atoms, 54 k-points, 86 bands, k·p interpolation between the k-points): 26 s on 4 vCPUs (AMD EPYC).", "r²SCAN+rVV10 single point with independent-particle optics (8 atoms, 54 k-points, 1 k-point for the optics, 29 empty bands): 18 s on 4 vCPUs (AMD EPYC).", "Together these used 5.3 vCPU-minutes."]}}